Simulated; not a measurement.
{"formula": "CsSCN", "space_group": "Pnma", "property": "the elastic constants, and the bulk, shear and Young's moduli", "method": {"name": "small strains, starting from the crystal as relaxed in r²SCAN", "program": "our DFT code", "run_in": "r²SCAN", "as_run": ["Our DFT code strained the relaxed crystal, in r²SCAN."], "in_general": "The cell is strained slightly along each independent direction, its atoms are relaxed, and the elastic constants are read from the stresses, in the ground state's own method and magnetic order. The moduli are Hill's means for a dense polycrystal at 0 K. They say how a perfect crystal gives at first, and nothing of when it yields or breaks. Our DFT code, VASP or ABINIT gives the forces and stresses, and our own scripts fit the constants to them. Outside our DFT code they also relax the atoms, and they correct VASP's stress for its cutoff."}, "notes": ["Our DFT code strained the relaxed crystal, in r²SCAN."], "values": {"bulk_modulus_in_GPa": 13, "shear_modulus_in_GPa": 5, "Young's_modulus_in_GPa": 13}, "structure": {"cell": {"a": 8.06, "b": 6.307, "c": 8.409}, "sites": [["Cs", "4c", 0.1768, 0.25, 0.1081], ["C", "4c", 0.1744, 0.25, 0.56], ["N", "4c", 0.2876, 0.25, 0.4711], ["S", "4c", 0.0213, 0.25, 0.6869]], "relaxed_in": "r²SCAN", "starting_structure": "a calculated one from the Materials Project"}, "notes_on_the_results": {"notes": ["Elastic constants in GPa (atoms relaxed under strains of about 1%, x along a and y in the plane of a and b): C₁₁ = 19.1, C₁₂ = 7.0, C₁₃ = 14.3, C₂₂ = 22.8, C₂₃ = 5.5, C₃₃ = 27.5, C₄₄ = 2.5, C₅₅ = 8.6, C₆₆ = 3.3.", "A polycrystal, by Hill's mean: bulk modulus 13.4 GPa, shear modulus 5.0 GPa, Young's modulus 13.4 GPa, Poisson's ratio 0.33."]}, "run_times": {"this_calculation": ["Our DFT code, r²SCAN relaxation in a fixed cell for the elastic constants, 7 runs (16 atoms, 48 k-points): from 8 s (5 steps) to 15 s (4 steps) on 16 vCPUs, summing to 75 s."]}}